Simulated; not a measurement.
{"material": "amorphous As₁₆S₈₄", "family": "infrared chalcogenide glasses", "design": {"base": "S", "second": "As", "second_percent": 16, "third": null, "third_percent": 0, "fourth": null, "fourth_percent": 0}, "nominal_atomic_percent": {"As": 16.0, "S": 84.0}, "method": "One cell of this glass, which learned potentials quenched from the melt and DFT then relaxed. One cell's values scatter about the glass's. The melts were cooled under a load, which was chosen to bring six trial glasses near their measured densities. So fast a quench leaves more disorder than a real glass has, and the composition may really crystallise or unmix. VASP then calculated the cells in r²SCAN+rVV10 at one k-point, without spin. A cell counts as relaxed if no force is over 0.15 eV/Å. A learned potential proposes how the ions follow a strain or a field, and directions in which it slides are pinned. That can leave one cell's modulus a fifth too high. The moduli are Voigt's averages, an upper bound. Neighbours are counted within 0.4 Å of the sum of their covalent radii but not across four-membered rings, and their means are over the atoms. The mean bond length averages each kind of bond's median. The formation energy is from the elements' crystals and molecules, whose runs had their own cutoff and k-meshes, with no correction. The electrons' responses are plain r²SCAN's. The spectrum is of independent electrons on a finer mesh, with the empty bands raised by HSE06's shift. Tauc's line is fitted where α is 100,000 to 400,000 per cm. The index is at 1550 nm, from that spectrum alone. The index leaves out the defects' absorption, below the Tauc gap or under 0.25 eV in r²SCAN. A nearly gapless cell's index can be a fifth from the others'.", "check_against_measurements": {"summary": "Against measurements on chalcogenide films and glasses, this method's mean error, and its root-mean-square error in a change, were: density 3% low and 4% (32 cases, and 1 with no value); Young's modulus 14% low and 20% (32 cases); index 7% high and 11% (18 cases); dielectric constant κ 4% high and 24% (8 cases, and 2 with no value); Tauc gap 22% low and 29% (27 cases). Over amorphous materials of all sorts, they were 1% high and 2% for 50 bond lengths, and 1% high and 13% for 53 coordination numbers. Between like materials the Tauc gap did no better than predicting no change. There were too few cases to judge dielectric constant κ. No formation energy or thermal conductivity was compared.", "properties": {"density": {"bar": "met", "least_change_taken_as_resolved": "10%"}, "Young's modulus": {"bar": "missed, with an error in a change of 20%, against a bar of 13% and 44% for predicting no change", "least_change_taken_as_resolved": "22%"}, "refractive index": {"bar": "missed, with an error in a change of 11%, against a bar of 3.5% and 22% for predicting no change", "least_change_taken_as_resolved": "13%"}, "mean bond length": {"bar": "missed, with an error in a change of 2.7% among films, against a bar of 2% and 22% for predicting no change", "least_change_taken_as_resolved": "4%"}, "mean coordination number": {"bar": "missed, with an error in a change of 13% (15% among films), against a bar of 10% and 69% for predicting no change", "least_change_taken_as_resolved": "17%"}}, "failed": {"Tauc gap, between like materials": "an error in a change of 29%, against a bar of 9% and 24% for predicting no change"}}, "atoms_in_the_cell": {"As": 16, "S": 84}, "density_g_per_cm3": 2.367, "youngs_modulus_gpa": 10.339, "mean_coordination": 2.16, "mean_bond_length_angstrom": 2.154, "formation_energy_ev_per_atom": 0.027, "bulk_modulus_gpa": 8.566, "shear_modulus_gpa": 3.98, "failures": [], "structure_from_the_learned_potential": {"cubic_cell_side_angstrom": 13.832, "positions_angstrom": {"As": [[6.468, 1.967, 5.372], [12.224, 3.254, 3.629], [1.1, 12.882, 5.481], [12.577, 3.497, 13.646], [7.284, 6.48, 4.841], [2.212, 5.611, 1.498], [8.019, 4.011, 12.254], [8.119, 11.043, 3.214], [4.859, 4.106, 12.634], [1.031, 1.228, 11.95], [2.32, 7.25, 8.88], [11.289, 7.423, 12.303], [1.642, 8.906, 12.339], [11.315, 1.705, 6.27], [8.221, 8.153, 12.833], [3.67, 0.56, 3.621]], "S": [[10.775, 12.862, 8.728], [0.024, 13.146, 1.417], [7.388, 11.136, 11.689], [5.155, 9.503, 2.964], [3.193, 9.768, 13.771], [11.343, 6.177, 2.555], [6.605, 5.091, 13.698], [7.469, 13.31, 8.465], [11.629, 0.521, 9.846], [1.06, 5.968, 7.448], [9.622, 6.52, 13.584], [4.848, 12.638, 4.407], [11.481, 1.557, 0.222], [1.011, 10.511, 2.929], [5.419, 0.675, 2.166], [4.31, 7.149, 7.785], [9.866, 7.081, 6.91], [12.881, 7.357, 1.902], [11.338, 10.797, 5.966], [13.643, 9.784, 13.42], [1.734, 10.434, 10.61], [9.736, 2.388, 0.963], [4.394, 0.483, 12.863], [7.293, 11.267, 8.529], [13.527, 10.706, 10.469], [9.272, 13.589, 7.501], [0.675, 7.642, 6.265], [13.207, 11.49, 12.318], [1.778, 3.985, 10.107], [9.552, 9.601, 2.187], [7.952, 12.898, 12.627], [9.803, 8.778, 8.048], [5.098, 8.523, 9.166], [1.72, 10.759, 4.827], [11.021, 6.366, 10.312], [4.576, 10.741, 6.857], [11.352, 10.401, 2.758], [6.25, 3.11, 11.149], [2.077, 5.359, 11.622], [2.505, 13.525, 12.792], [13.197, 1.303, 8.708], [7.576, 4.366, 7.887], [0.484, 12.202, 7.564], [8.25, 2.06, 13.463], [6.835, 3.542, 3.75], [4.036, 5.942, 11.494], [6.638, 10.58, 6.713], [1.241, 8.956, 7.783], [10.821, 3.634, 7.488], [0.944, 13.814, 8.729], [2.67, 2.263, 10.709], [0.278, 6.41, 0.557], [9.351, 12.502, 0.248], [5.363, 10.871, 11.586], [1.739, 12.032, 1.747], [3.354, 5.928, 4.439], [4.561, 1.74, 0.644], [9.965, 9.18, 11.8], [8.74, 12.972, 2.129], [11.602, 9.688, 7.634], [5.417, 7.601, 2.21], [13.223, 2.739, 5.614], [10.364, 2.07, 4.241], [7.325, 7.07, 2.632], [8.457, 4.588, 4.433], [12.595, 5.075, 10.516], [2.304, 7.136, 3.151], [9.149, 7.739, 5.097], [6.354, 10.718, 1.829], [1.682, 3.8, 2.86], [4.305, 12.7, 6.42], [7.284, 6.825, 11.08], [9.199, 3.345, 8.688], [12.008, 9.469, 4.429], [11.861, 5.388, 4.371], [7.046, 8.021, 9.448], [12.874, 13.111, 4.534], [11.919, 3.376, 11.441], [13.633, 0.502, 3.055], [4.868, 9.215, 12.757], [4.232, 2.109, 5.184], [0.862, 2.676, 13.699], [6.123, 3.041, 7.413], [1.812, 4.626, 4.764]]}}, "structure_relaxed_by_dft": {"cubic_cell_side_angstrom": 13.977, "positions_angstrom": {"As": [[6.593, 2.045, 5.387], [12.364, 3.328, 3.69], [1.079, 12.944, 5.537], [12.614, 3.482, 13.742], [7.375, 6.541, 4.857], [2.126, 5.659, 1.545], [8.151, 3.989, 12.405], [8.183, 11.203, 3.124], [4.965, 4.189, 12.71], [1.03, 1.281, 12.118], [2.395, 7.407, 8.991], [11.292, 7.427, 12.439], [1.643, 9.044, 12.616], [11.472, 1.699, 6.295], [8.216, 8.136, 13.009], [3.745, 0.641, 3.641]], "S": [[10.954, 12.973, 8.831], [0.043, 13.276, 1.492], [7.438, 11.16, 11.841], [5.247, 9.683, 2.97], [3.264, 9.947, 13.97], [11.445, 6.271, 2.64], [6.737, 5.119, 13.818], [7.631, 13.428, 8.513], [11.816, 0.506, 9.919], [1.216, 5.996, 7.644], [9.657, 6.551, 13.776], [4.829, 12.769, 4.363], [11.574, 1.521, 0.235], [0.969, 10.614, 3.0], [5.476, 0.76, 2.174], [4.415, 7.4, 7.881], [9.953, 7.159, 6.987], [12.967, 7.454, 1.956], [11.434, 10.904, 6.037], [13.698, 9.89, 13.524], [1.792, 10.525, 10.821], [9.831, 2.337, 0.971], [4.398, 0.609, 13.014], [7.328, 11.399, 8.594], [13.777, 10.995, 10.639], [9.453, 13.67, 7.595], [0.699, 7.622, 6.424], [13.452, 11.691, 12.525], [1.672, 4.064, 10.357], [9.643, 9.721, 2.184], [8.035, 12.959, 12.726], [9.897, 8.855, 8.109], [5.246, 8.711, 9.26], [1.668, 10.789, 4.903], [10.997, 6.288, 10.488], [4.691, 10.796, 6.757], [11.435, 10.51, 2.814], [6.358, 3.161, 11.247], [2.176, 5.406, 11.846], [2.531, 13.756, 12.985], [13.315, 1.312, 8.73], [7.821, 4.401, 7.908], [0.493, 12.353, 7.655], [8.335, 2.028, 13.607], [6.984, 3.569, 3.702], [4.111, 5.973, 11.513], [6.759, 10.721, 6.747], [1.157, 9.001, 7.927], [10.991, 3.581, 7.597], [0.965, 0.045, 8.736], [2.621, 2.329, 10.832], [0.19, 6.461, 0.608], [9.469, 12.596, 0.164], [5.42, 10.944, 11.69], [1.734, 12.141, 1.846], [3.368, 6.045, 4.436], [4.616, 1.84, 0.66], [9.939, 9.185, 11.956], [8.849, 13.101, 2.043], [11.695, 9.792, 7.7], [5.47, 7.742, 2.289], [13.385, 2.758, 5.656], [10.508, 2.115, 4.283], [7.372, 7.171, 2.653], [8.561, 4.663, 4.394], [12.651, 5.101, 10.659], [2.271, 7.215, 3.162], [9.257, 7.782, 5.145], [6.401, 10.855, 1.753], [1.686, 3.842, 2.967], [4.279, 12.741, 6.38], [7.34, 6.856, 11.198], [9.338, 3.291, 8.771], [12.074, 9.576, 4.485], [12.036, 5.455, 4.431], [7.169, 8.116, 9.598], [13.017, 13.213, 4.579], [12.06, 3.333, 11.534], [13.782, 0.487, 3.125], [4.838, 9.309, 12.851], [4.334, 2.129, 5.247], [0.806, 2.768, 13.826], [6.259, 3.219, 7.369], [1.87, 4.707, 4.833]]}}, "run_times": ["melt and quench on a learned NEP in LAMMPS, and an anneal on PET-MAD-S 1.6, 6 runs (100 atoms): 1,022 to 1,259 s each on 4 vCPUs (AMD EPYC).", "r²SCAN+rVV10 relaxation in VASP, 6 runs (100 atoms): 494 to 1,982 s each on 16 vCPUs (AMD EPYC, Intel Xeon).", "r²SCAN response to a field in VASP, 3 runs (100 atoms): 976 to 1,517 s each on 16 vCPUs (Intel Xeon).", "r²SCAN+rVV10 force constants in VASP, 3 runs (100 atoms): 447 to 1,111 s each on 16 vCPUs (AMD EPYC, Intel Xeon).", "r²SCAN+rVV10 elastic constants in VASP, 6 runs (100 atoms): 842 to 1,255 s each on 16 vCPUs (AMD EPYC, Intel Xeon).", "HSE06 levels in VASP, 4 runs (100 atoms): 132 to 200 s each on 16 vCPUs (AMD EPYC, Intel Xeon).", "r²SCAN optical spectrum in VASP, 4 runs (100 atoms): 336 to 637 s each on 16 vCPUs (AMD EPYC, Intel Xeon).", "r²SCAN response to a field in VASP, with no result: 2,936 s on 16 vCPUs (Intel Xeon)."]}